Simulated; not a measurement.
{"formula": "C5H11Cl2NO2PtS", "space_group": "P1", "property": "orbital make-up of the electronic states", "method": {"name": "r²SCAN+rVV10, with Löwdin's projections of the states", "program": "our DFT code", "known_error": "In our tests on 61 crystals, our DFT code and VASP agreed within 0.05 eV on a centre and 1 point on a share nine times in ten, but another choice of orbitals often changes a share by 10 to 60% of itself, and typically moves a centre by 0.1 eV, or by 0.3 for an early metal's d and 0.7 for a metal's p."}, "notes": ["Our DFT code projects the states on free atoms' orbitals, made orthogonal by Löwdin's method, and our own script averages over energy, so counts and shares are approximate.", "A shell's centre is the mean energy of the middle 80% of its filled states, over all its element's atoms, and its marks are the means around their 10% and 90% points. Its count includes its share of the bonds, so a formally empty shell has one too.", "Energies are from the valence-band top, and states are counted down to −12 eV. A shell may have gaps between its marks, so its centre is a mean and needn't be a level. Weight in a distant band can pull a mark far out, and the centre too.", "The shares of the highest filled and the lowest empty state are means over any states that are degenerate with them. Those within 0.3 eV can differ, since a flatter band nearby can outweigh that state.", "The rest of the states lies in shells that aren't named, such as most elements' outer s, or in no orbital, as between the atoms. Most metals' empty p shells aren't projected on, so their neighbours' counts and shares take in part of that weight.", "These states are calculated without spin–orbit coupling, which would split Pt 5d.", "The remaining notes are on the crystal's structure and ground state.", "In a crystal of molecules, the gap in r²SCAN+rVV10 was typically 35 to 45% narrower than by G₀W₀ in our tests.", "With spin–orbit coupling a gap in r²SCAN+rVV10 is usually too narrow, so it needn't be nearer the real one than the gap without."], "caution": "Some of these results are doubtful; see the notes after them.", "values": {"filled_shells": {"N 2p": {"electrons_per_atom": 3.9, "centre_eV": -6.67, "lower_mark_eV": -9.3, "upper_mark_eV": -2.8}, "H 1s": {"electrons_per_atom": 0.6, "centre_eV": -6.0, "lower_mark_eV": -10.6, "upper_mark_eV": -2.9}, "Pt 5d": {"electrons_per_atom": 8.6, "centre_eV": -1.64, "lower_mark_eV": -4.9, "upper_mark_eV": -0.2}, "C 2p": {"electrons_per_atom": 2.8, "centre_eV": -5.49, "lower_mark_eV": -9.1, "upper_mark_eV": -2.8}, "O 2p": {"electrons_per_atom": 4.6, "centre_eV": -4.85, "lower_mark_eV": -9.2, "upper_mark_eV": -2.0}, "S 3p": {"electrons_per_atom": 3.7, "centre_eV": -3.76, "lower_mark_eV": -7.3, "upper_mark_eV": -0.8}, "Cl 3p": {"electrons_per_atom": 5.5, "centre_eV": -2.01, "lower_mark_eV": -4.1, "upper_mark_eV": -0.4}}, "shares_within_0.3_eV_of_the_valence_band_top_percent": {"Pt 5d": 57, "Cl 3p": 27, "S 3p": 7, "C 2p": 2, "H 1s": 1, "N 2p": 1, "the rest": 5}, "shares_within_0.3_eV_of_the_conduction_band_bottom_percent": {"Pt 5d": 42, "Cl 3p": 20, "S 3p": 13, "N 2p": 8, "C 2p": 2, "H 1s": 2, "O 2p": 1, "the rest": 11}, "shares_of_the_highest_filled_state_percent": {"Pt 5d": 41, "Cl 3p": 28, "S 3p": 19, "C 2p": 6, "H 1s": 2, "the rest": 4}, "shares_of_the_lowest_empty_state_percent": {"Pt 5d": 42, "Cl 3p": 20, "S 3p": 10, "N 2p": 8, "H 1s": 4, "C 2p": 3, "O 2p": 1, "the rest": 12}}, "structure": {"cell": {"a": 7.159, "b": 8.296, "c": 8.798, "alpha": 74.87, "beta": 84.52, "gamma": 77.06}, "sites": [["N", "1a", 0.0002, -0.0009, -0.0033], ["N", "1a", 0.4044, 0.204, 0.7203], ["H", "1a", 0.0108, 0.5602, 0.7939], ["H", "1a", 0.1187, 0.1547, 0.1861], ["H", "1a", 0.101, 0.6724, 0.4587], ["H", "1a", 0.135, 0.4235, 0.9641], ["H", "1a", 0.1472, 0.9893, 0.9859], ["H", "1a", 0.1997, 0.5145, 0.2699], ["H", "1a", 0.2152, 0.1418, 0.5897], ["H", "1a", 0.2434, 0.743, 0.7869], ["H", "1a", 0.2934, 0.2777, 0.7689], ["H", "1a", 0.3471, 0.8764, 0.5376], ["H", "1a", 0.4043, 0.6054, 0.9346], ["H", "1a", 0.4197, 0.5685, 0.7418], ["H", "1a", 0.4715, 0.1182, 0.3609], ["H", "1a", 0.5146, 0.2691, 0.6994], ["H", "1a", 0.5908, 0.8191, 0.4758], ["H", "1a", 0.6402, 0.1053, 0.5002], ["H", "1a", 0.6813, 0.2824, 0.2072], ["H", "1a", 0.7832, 0.9876, 0.1721], ["H", "1a", 0.854, 0.4011, 0.2161], ["H", "1a", 0.9642, 0.1008, 0.3501], ["H", "1a", 0.9602, 0.6115, 0.9806], ["H", "1a", 0.9782, 0.8934, 0.9681], ["Pt", "1a", 0.4928, 0.9894, 0.8964], ["Pt", "1a", 0.885, 0.1974, 0.8176], ["C", "1a", 0.0008, 0.5083, 0.9209], ["C", "1a", 0.0343, 0.8121, 0.2555], ["C", "1a", 0.2764, 0.3767, 0.4719], ["C", "1a", 0.3452, 0.1956, 0.5674], ["C", "1a", 0.3866, 0.6649, 0.8096], ["C", "1a", 0.4918, 0.895, 0.5455], ["C", "1a", 0.4985, 0.0831, 0.4866], ["C", "1a", 0.8259, 0.3004, 0.1679], ["C", "1a", 0.9372, 0.988, 0.163], ["C", "1a", 0.9731, 0.1356, 0.2212], ["O", "1a", 0.0261, 0.7904, 0.4077], ["O", "1a", 0.1086, 0.7009, 0.1865], ["O", "1a", 0.2357, 0.4963, 0.5358], ["O", "1a", 0.2548, 0.3906, 0.3233], ["S", "1a", 0.5616, 0.7978, 0.7492], ["S", "1a", 0.8069, 0.3957, 0.9573], ["Cl", "1a", 0.4371, 0.1819, 0.0555], ["Cl", "1a", 0.5917, 0.7641, 0.1121], ["Cl", "1a", 0.7686, 0.4091, 0.5962], ["Cl", "1a", 0.9552, 0.9931, 0.6695]], "relaxed_in": "r²SCAN+rVV10", "starting_structure": "a measured one from the Crystallography Open Database"}, "ground_state": {"method": "r²SCAN+rVV10", "program": "our DFT code", "energy_above_hull_meV_per_atom": 162, "magnetic_order": "none"}, "notes_on_the_results": {"notes": ["What a shell has below the lowest energy that is counted, as in the 2s bands of N, O and F, is left out, so its count can be short. That limit may run through a band here, so the marks and centres of H 1s may depend on it."]}, "run_times": {"this_property": ["Our DFT code, r²SCAN+rVV10 single point with density of states (46 atoms, 48 k-points, 392-point k-mesh for the density of states): 2.4 min on 16 vCPUs (AMD EPYC)."]}}